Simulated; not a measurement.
{"formula": "NaCeP2Se6", "space_group": "P2_1/c", "property": "a lanthanide's 4f levels, the gap with them, and whether a valence holds", "method": {"name": "r²SCAN+U on the 4f shell, starting from the crystal as relaxed in r²SCAN+rVV10", "program": "our DFT code", "settings": {"U": 5, "valence": 3}, "run_in": "r²SCAN+U, with Ce³⁺ and U = 5 eV", "in_general": "The crystal is recalculated, unmoved, with U on the 4f electrons, their spins usually parallel, without spin–orbit coupling or multiplets. Gaps are mostly too narrow: at U = 5 eV, EuO gets 0.3 eV in its measured cell, against 0.9 measured (Steeneken, arXiv:1203.6771), and less if relaxed without U. Trivalent ions' 4f levels lie too low against anions' states (empty ones by 1.5–2.5 eV in four oxides), widening Ce³⁺'s gaps. Our DFT code or VASP gives the states and their weights on the 4f shell, and our own scripts steer the shell to its valence and read the levels from those weights.", "caveats": ["This method tends to put a trivalent ion's 4f levels too low against an anion's states. At U = 5 eV, measured gaps put that error at 1.5 to 2.5 eV for the empty levels of four oxides. Filled levels seem at least as far off, and the error may be different beside other anions.", "The U of 5 eV was chosen here among published values, partly by the measured gaps of the lanthanides' sesquioxides, which may have included this crystal."]}, "notes": ["Which orbitals are filled was chosen by a search in PBEsol+U, which doesn't prove that no filling is lower."], "values": {"band_gap_with_the_4f_electrons_by_r²SCAN+U_in_eV": 2.34, "position_of_the_highest_filled_4f_level_by_r²SCAN+U_in_eV": -2.6, "position_of_the_lowest_empty_4f_level_by_r²SCAN+U_in_eV": 3.4, "whether_the_4f_shell_keeps_its_valence_in_r²SCAN+U": true}, "structure": {"cell": {"a": 12.112, "b": 7.681, "c": 11.686, "beta": 111.77}, "sites": [["Na", "4e", 0.1426, 0.1097, 0.3767], ["Ce", "4e", 0.3422, 0.6075, 0.5877], ["P", "4e", 0.1918, 0.6125, 0.2465], ["P", "4e", 0.3187, 0.0996, 0.7479], ["Se", "4e", 0.0833, 0.5015, 0.3392], ["Se", "4e", 0.1123, 0.7, 0.0557], ["Se", "4e", 0.2042, 0.2065, 0.1257], ["Se", "4e", 0.3079, 0.6785, 0.8525], ["Se", "4e", 0.4054, 0.1957, 0.9374], ["Se", "4e", 0.4488, 0.5261, 0.183]], "relaxed_in": "r²SCAN+rVV10", "starting_structure": "a measured one from the Crystallography Open Database"}, "notes_on_the_results": {"notes": ["4f levels: our DFT code calculated the crystal again in r²SCAN+U, with U − J = 5 eV on Ce's 4f electrons, which are in the valence, without spin–orbit coupling and without moving an atom. It started Ce as Ce³⁺, 4f¹, with all 4f spins parallel.", "The shell keeps that count. Its empty orbitals take 0.09 electrons more, by mixing with the neighbours' states.", "The highest filled 4f level is centred 2.6 eV below the top of the filled states that are less than half 4f, and the lowest empty one 3.4 eV above that top. This method tends to put a trivalent ion's 4f levels too low against an anion's states. At U = 5 eV, measured gaps put that error at 1.5 to 2.5 eV for the empty levels of four oxides. Filled levels seem at least as far off, and the error may be different beside other anions.", "Band gap with the 4f electrons: 2.34 eV, from states that are 1% 4f to states that are 3% 4f.", "The spin moment on Ce is 1.00 μB, and the net spin moment 1.00 μB per formula unit. By Hund's rules the free ion has an orbital moment too, which is left out here, and which opposes the spin, for J = 5/2 and gJ = 2.14 μB."]}, "run_times": {"this_calculation": ["Our DFT code, r²SCAN+U ground state and band edges, after a search of 4f occupations in PBEsol+U (40 atoms, 9 k-points, spin-polarised): 9.7 min on 32 vCPUs (AMD EPYC)."]}}